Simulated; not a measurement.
{"formula": "C18H20N2NiO4", "space_group": "P-1", "property": "effective masses", "method": {"name": "r²SCAN+rVV10 without spin–orbit coupling or phonons, as the bare bands' conductivity masses, averaged over each edge's carriers at 300 K", "program": "The DFT code and BoltzTraP2 26.3.1"}, "notes": ["A carrier's mass is the harmonic mean over directions.", "The distance to the next band is the least at one k-point, among the states within 0.1 eV of the edge.", "A density-of-states mass gives the effective density of states at 300 K, and can lie under the conductivity mass where a band isn't parabolic.", "Values are capped at 50 mₑ. A heavier mass is only rough, and the interpolation's noise can make it far too light.", "Coordinates of k are in the reciprocal axes of the conventional cell."], "caution": "Some of these results are doubtful; see the notes after them.", "values": {"electron_mass_mₑ": 38, "electron_masses_by_direction_mₑ": {"at 17° from [10−1]": 17, "at 12° from a": 49, "normal to the ac plane": "over 50"}, "electron_density_of_states_mass_mₑ": 16, "effective_density_of_conduction_states_at_300_K_per_cm3": 1.5e+21, "conduction_bottom_at": "zone-boundary point k = (0.5, 0.5, 0)", "distance_to_the_next_conduction_band_eV": 0.31, "hole_mass_mₑ": 4.8, "hole_masses_by_direction_mₑ": {"along a": 1.7, "at 14° from [01−1]": "over 50", "at 12° from [011]": "over 50"}, "hole_density_of_states_mass_mₑ": 7.2, "effective_density_of_valence_states_at_300_K_per_cm3": 4.8e+20, "valence_top_at": "zone-boundary point k = (0, 0.5, 0.5)", "distance_to_the_next_valence_band_eV": 0.34}, "structure": {"cell": {"a": 6.191, "b": 7.85, "c": 8.48, "alpha": 72.81, "beta": 80.21, "gamma": 85.88}, "sites": [["N", "2i", 0.2089, 0.9093, 0.8563], ["H", "2i", 0.0149, 0.5353, 0.3467], ["H", "2i", 0.0274, 1.0172, 0.7018], ["H", "2i", 0.0684, 0.5642, 0.1298], ["H", "2i", 0.0799, 0.6222, 0.7358], ["H", "2i", 0.2387, 0.3529, 1.0363], ["H", "2i", 0.2842, 0.1836, 0.2592], ["H", "2i", 0.3099, 0.7985, 0.4429], ["H", "2i", 0.3371, 0.367, 0.524], ["H", "2i", 0.458, 0.3558, 0.2512], ["H", "2i", 0.5022, 0.8633, 0.6188], ["Ni", "1a", 0, 0, 0], ["C", "2i", 0.0542, 0.4797, 0.7584], ["C", "2i", 0.2639, 0.3733, 0.7789], ["C", "2i", 0.3345, 0.8184, 0.1835], ["C", "2i", 0.3384, 0.319, 0.9317], ["C", "2i", 0.3928, 0.3282, 0.6444], ["C", "2i", 0.3974, 0.8285, 0.88], ["C", "2i", 0.4102, 0.7642, 0.3381], ["C", "2i", 0.4628, 0.7765, 0.0442], ["C", "2i", 0.4524, 0.2135, 0.2622], ["O", "2i", 0.1466, 0.9081, 0.1758], ["O", "2i", 0.1641, 0.9426, 0.6953]], "relaxed_in": "r²SCAN+rVV10", "starting_structure": "a measured one from the Crystallography Open Database"}, "ground_state": {"method": "r²SCAN+rVV10", "program": "dft", "energy_above_hull_meV_per_atom": 212, "magnetic_order": "none"}, "notes_on_the_results": {"notes": ["Electrons, whose edge lies at the zone-boundary point k = (0.5, 0.5, 0): 17.4 mₑ at 17° from [10−1], 48.7 at 12° from a and 3200 normal to the ac plane, with a harmonic mean of 38.4. Their density-of-states mass, with all bands and valleys, is 15.5 mₑ. At the edge's own wavevector, the next band lies 0.52 eV higher. Among the states within 0.1 eV of the edge, that vertical distance falls to about 0.31 eV.", "Holes, whose edge lies at the zone-boundary point k = (0, 0.5, 0.5): 1.68 mₑ along a, 52 at 14° from [01−1] and 170 at 12° from [011], with a harmonic mean of 4.83. Their density-of-states mass, with all bands and valleys, is 7.18 mₑ. At the edge's own wavevector, the next band lies 0.52 eV lower. Among the states within 0.1 eV of the edge, that vertical distance falls to about 0.34 eV.", "HSE06 puts the conduction bottom at zone-boundary point k = (0, 0, 0.5), so the electrons' masses may differ from these.", "The gap of these bands, 1.76 eV, is well under HSE06's with spin–orbit coupling, 3.18, so their edges may be other states than the real ones, or have other shapes.", "The remaining notes are on the crystal's structure and ground state.", "Its volume ends 7% smaller than in the measured structure from which it began. The calculation leaves out thermal and zero-point expansion.", "In our tests on crystals of molecules, so narrow a gap in r²SCAN+rVV10 was typically 40 to 50% narrower than HSE06's."], "on_the_method": {"known_error": "We have no test on crystals of molecules or on bands as narrow as its electrons' and holes', whose masses depend strongly on the functional, and whose real carriers often hop as small polarons."}}, "run_times": {"this_property": ["r²SCAN+rVV10 single point with band energies, 5 runs (45 atoms, 24 k-points): from 12 s (bands at 76 k-points) to 28 s (bands at 320 k-points) on 16 vCPUs (AMD EPYC), summing to 1.7 min.", "BoltzTraP2, band interpolation and Boltzmann transport (45 atoms, 4 bands, 600 irreducible k-points): 5 s on 4 vCPUs (AMD EPYC).", "Together these used 27 vCPU-minutes."]}}